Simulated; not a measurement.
{"formula": "TlRuO3", "space_group": "R-3", "property": "magnetic ground state among collinear orders", "method": {"name": "r²SCAN+rVV10", "program": "dft", "known_error": "On insulators without a U in our tests, it told rightly whether a magnet has a net moment or is an antiferromagnet in 124 of 135, missed measured ordered moments by 0.4 μB on average, and gave an order to 9 of 22 that really have none. Its competing phases and elements may have used any of our builds. Put on one zero, their energies agreed within 0.13 meV per atom in nine of ten, but about one magnetic run in fifty ended in another state."}, "notes": ["The moments are spins alone, and a site's is that within a sphere whose radius is about 0.4 of its atom's shortest bond. That holds only a third to three quarters of a 4d or 5d ion's spin.", "The values with spin–orbit coupling rest on a further run, with no atom moved and the spins started along c. All the others leave it out.", "Without a U, the gap in r²SCAN+rVV10 of a compound with moments on an open d shell can be several times too narrow.", "The magnetic orders were compared without spin–orbit coupling, which is strong on Ru, and can change which is lowest."], "caution": "Some of these results are doubtful; see the notes after them.", "structure": {"cell": {"a": 5.26, "c": 19.741}, "sites": [["Tl", "6c", 0, 0, 0.1251], ["Ru", "6c", 0, 0, 0.3335], ["O", "18f", 0.0002, 0.3848, 0.9466]], "relaxed_in": "r²SCAN+rVV10", "starting_structure": "a calculated one from the Alexandria database"}, "values": {"magnetic_order": "antiferromagnetic", "kind_of_order_is_decided_in_this_method": true, "net_moment_μB_per_formula_unit": 0.0, "site_moments_μB": {"Ru": [1.33, -1.33]}, "with_spin_orbit": {"sizes_of_spin_moments_μB": {"Ru": 1.32}}, "without_it_on_the_same_k_points": {"sizes_of_spin_moments_μB": {"Ru": 1.33}}, "list_of_orders": [{"order": "the ground state's order (spins opposed in all of the Ru–Ru pairs at 3.04 Å and all at 6.58 Å)", "energy_meV_per_magnetic_atom": -278}, {"order": "spins opposed in all of the Ru–Ru pairs at 3.04 Å and none at 6.58 Å", "energy_meV_per_magnetic_atom": -278}, {"order": "spins opposed in 2/3 of the Ru–Ru pairs at 3.04 Å and none at 6.58 Å", "energy_meV_per_magnetic_atom": -184}, {"order": "spins opposed in 1/3 of the Ru–Ru pairs at 3.04 Å and none at 6.58 Å", "energy_meV_per_magnetic_atom": -91}, {"order": "parallel spins", "energy_meV_per_magnetic_atom": 0}]}, "ground_state": {"method": "r²SCAN+rVV10", "program": "dft", "energy_above_hull_meV_per_atom": 27}, "notes_on_the_results": {"notes": ["By their coarse meshes of k-points, the list's energies can be several meV off.", "Learned potentials relaxed some other structures of this formula and put them higher, and DFT didn't calculate them, so one may still be lower.", "Spins are opposed in all of the Ru–Ru pairs at 3.04 Å. The spins form alternating (101) layers, 1.5 to 3.0 Å apart.", "This is the lowest state found from 19 collinear starts. The list's distances and energies, per Ru, are from rougher runs with fewer k-points, on one structure close to the final one. With the two compared states relaxed and with the full k-points, this state lies 261 meV per Ru below parallel spins. The list leaves out further states, from +3.8 up. In the list, the states at −91 and 0 are metals."]}}